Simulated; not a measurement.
{"formula": "BaBiS2F", "space_group": "P4/nmm", "property": "orbital make-up of the electronic states", "method": {"name": "r²SCAN+rVV10, with Löwdin's projections of the states", "program": "our DFT code", "known_error": "In our tests on 61 crystals, our DFT code and VASP agreed within 0.05 eV on a centre and 1 point on a share nine times in ten, but another choice of orbitals often changes a share by 10 to 60% of itself, and typically moves a centre by 0.1 eV, or by 0.3 for an early metal's d and 0.7 for a metal's p."}, "notes": ["Our DFT code projects the states on free atoms' orbitals, made orthogonal by Löwdin's method, and our own script averages over energy, so counts and shares are approximate.", "A shell's centre is the mean energy of the middle 80% of its filled states, over all its element's atoms, and its marks are the means around their 10% and 90% points. Its count includes its share of the bonds, so a formally empty shell has one too.", "What a shell has below the lowest energy that is counted, as in the 2s bands of N, O and F, is left out, so its count can be short.", "Energies are from the valence-band top, and states are counted down to −12 eV, or −17 for Ba 5p and Bi 6s. A shell may have gaps between its marks, so its centre is a mean and needn't be a level. Weight in a distant band can pull a mark far out, and the centre too.", "The shares of the highest filled and the lowest empty state are means over any states that are degenerate with them. Those within 0.3 eV can differ, since a flatter band nearby can outweigh that state.", "The rest of the states lies in shells that aren't named, such as most elements' outer s, or in no orbital, as between the atoms. Most metals' empty p shells aren't projected on, so their neighbours' counts and shares take in part of that weight.", "The empty d shell of Ba is projected on for the shares, and not for the counts.", "The d shell of Ba is wide enough to take in part of the neighbours' states, so its weight in the filled states can be too high.", "These states are calculated without spin–orbit coupling, which would split Ba 5p and Bi 6p, and could mix or swap the make-up of the band edges.", "The remaining notes are on the crystal's structure and ground state.", "The ground state's two gaps alone don't show whether spin–orbit coupling has inverted the bands.", "Without spin–orbit coupling, the gap in r²SCAN+rVV10 of a compound of Pb, Bi or Po can be far wider than the real one, as it is in PbTe and Bi₂Te₃.", "With spin–orbit coupling a gap in r²SCAN+rVV10 is usually too narrow, unless the bands are inverted, so it needn't be nearer the real one than the gap without."], "values": {"filled_shells": {"Ba 5p": {"electrons_per_atom": 5.9, "centre_eV": -10.96, "lower_mark_eV": -11.5, "upper_mark_eV": -9.4}, "Bi 6s": {"electrons_per_atom": 1.9, "centre_eV": -10.09, "lower_mark_eV": -13.1, "upper_mark_eV": -4.1}, "Bi 6p": {"electrons_per_atom": 2.0, "centre_eV": -3.06, "lower_mark_eV": -7.2, "upper_mark_eV": -1.6}, "S 3p": {"electrons_per_atom": 4.9, "centre_eV": -1.56, "lower_mark_eV": -3.9, "upper_mark_eV": -0.4}, "F 2p": {"electrons_per_atom": 5.8, "centre_eV": -3.67, "lower_mark_eV": -4.4, "upper_mark_eV": -3.1}}, "shares_within_0.3_eV_of_the_valence_band_top_percent": {"S 3p": 83, "Bi 6s": 9, "Bi 6p": 3, "Ba 5d": 2, "the rest": 2}, "shares_within_0.3_eV_of_the_conduction_band_bottom_percent": {"Bi 6p": 67, "S 3p": 13, "Ba 5d": 2, "Bi 6s": 1, "the rest": 17}, "shares_of_the_highest_filled_state_percent": {"S 3p": 78, "Bi 6s": 16, "Bi 6p": 3, "Ba 5d": 1, "the rest": 2}, "shares_of_the_lowest_empty_state_percent": {"Bi 6p": 68, "S 3p": 10, "Ba 5d": 2, "the rest": 20}}, "structure": {"origin_choice": 2, "cell": {"a": 4.143, "c": 14.242}, "sites": [["Ba", "2c", 0.25, 0.25, 0.112], ["Bi", "2c", 0.25, 0.25, 0.6244], ["S", "2c", 0.25, 0.25, 0.3909], ["S", "2c", 0.25, 0.25, 0.7979], ["F", "2a", 0.75, 0.25, 0]], "relaxed_in": "r²SCAN+rVV10", "starting_structure": "a calculated one from the Alexandria database"}, "ground_state": {"method": "r²SCAN+rVV10", "program": "our DFT code", "energy_above_hull_meV_per_atom": 26, "magnetic_order": "none"}, "notes_on_the_results": {"notes": ["The highest energy at which Ba 5p holds most of the states is −10.44 eV, and the next band begins 1.05 eV above that."]}, "run_times": {"this_property": ["Our DFT code, r²SCAN+rVV10 single point with density of states, 2 runs (10 atoms, 108 k-points, 784-point k-mesh for the density of states): 14 s each on 16 vCPUs (AMD EPYC).", "Of these, the runs added for the analysis of the shells (methods run: r²SCAN+rVV10) used 3.7 vCPU-minutes.", "Of these, the runs added for the analysis of the band edges (methods run: r²SCAN+rVV10) used 3.7 vCPU-minutes.", "A calculation may also rest on runs that weren't added for it."]}}